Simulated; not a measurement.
{"formula": "Tl3Tb2DyTe6", "space_group": "C2/m", "property": "relaxed structure and formation energy", "method": {"name": "r²SCAN+rVV10", "program": "our DFT code"}, "notes": ["A learned potential took the relaxation's first steps, and DFT finished it. No distortion of lower symmetry was looked for, except any that an order of spins or orbitals brings, so the crystal may be unstable against one.", "The values with spin–orbit coupling rest on a further run, with no atom moved. All the others leave it out. In our tests on six compounds, our DFT code and VASP differed by 0.01 eV per atom on average in the coupling's effect on the formation energy.", "The hull is built from a list of measured and predicted phases of these elements, in the same method. Most of those were relaxed by a learned potential and then loosely by DFT, which in a few left the potential's cell as it was.", "A label such as Tl1 counts that element's sites, in the structure's order.", "Our list of phases has no other structure of this formula, so none was compared.", "Tb and Dy are calculated as trivalent, with their 4f electrons held in the core, so those moments and levels are left out. Their PAW files are pslibrary's, regenerated with an added f projector that was set by agreement with VASP.", "Holding 4f in the core leaves false steps in formation energy from one lanthanide to the next. The energy above the hull mostly cancels these steps. A frozen 4f shell overstates the lanthanides' contraction. In our r²SCAN tests against measured cells, insulators' volumes were typically 2% too large with Pr or Nd and 1 to 2% too small with Dy to Tm, against 0.5% too large with Y, La or Lu.", "Without spin–orbit coupling, a narrow gap in r²SCAN+rVV10 of a compound of Sb, Te, Hg or Tl can be too wide as well as too narrow.", "With spin–orbit coupling a gap in r²SCAN+rVV10 is usually too narrow, so it needn't be nearer the real one than the gap without.", "Its values with spin–orbit coupling are our DFT code's without it, plus the changes that VASP finds in r²SCAN, since our DFT code can't add it with our PAW files that hold 4f electrons in the core."], "values": {"formation_energy_eV_per_atom": -1.241, "energy_above_hull_meV_per_atom": 0, "band_gap_eV": 0.72, "gap_is_direct": false, "least_direct_gap_eV": 1.41, "density_g_per_cm3": 7.55, "volume_Å3_per_atom": 34.07, "magnetic_order_without_4f_moments": "none", "formation_energy_with_spin_orbit_eV_per_atom": -1.203, "band_gap_with_spin_orbit_eV": 0.6, "least_direct_gap_with_spin_orbit_eV": 1.16, "dimensions_of_bonding": 3, "is_polar": false, "nearest_neighbours_Å": {"Dy–Te": 3.08, "Tb–Te": 3.09, "Tl–Te": 3.43}, "neighbours": {"Tl1": "6 Te at 3.43 Å [TlTe₆ octahedron, angles 80 to 100°]", "Tl2": "6 Te at 3.43 Å [TlTe₆ octahedron, angles 80 to 100°]", "Tb": "6 Te at 3.09 Å [TbTe₆ octahedron]", "Dy": "6 Te at 3.08 Å [DyTe₆ octahedron]", "Te1": "1 Dy at 3.08 Å, 2 Tb at 3.09 Å and 3 Tl at 3.43 Å", "Te2": "1 Dy at 3.08 Å, 2 Tb at 3.09 Å and 3 Tl at 3.43 Å"}, "lowest_mixture_of_other_formulas": [{"formula": "TlTbTe2", "space_group": "R-3m", "share_of_atoms": 0.667, "formation_energy_eV_per_atom": -1.243, "structure_is_from": "the Materials Project"}, {"formula": "TlDyTe2", "space_group": "R-3m", "share_of_atoms": 0.333, "formation_energy_eV_per_atom": -1.236, "structure_is_from": "the Materials Project"}], "energy_above_that_mixture_meV_per_atom": 0}, "structure": {"cell": {"a": 7.639, "b": 13.232, "c": 8.481, "beta": 107.47}, "sites": [["Tl", "2a", 0, 0, 0], ["Tl", "4g", 0, 0.3329, 0], ["Tb", "4h", 0, 0.1666, 0.5], ["Dy", "2d", 0, 0.5, 0.5], ["Te", "4i", 0.2399, 0, 0.7163], ["Te", "8j", 0.2381, 0.3339, 0.7159]], "relaxed_in": "r²SCAN+rVV10", "before_relaxation": {"source": "a calculated one from the Alexandria database", "space_group": "C2/m", "cell": {"a": 7.726, "b": 13.38, "c": 8.583, "beta": 107.46}, "sites": [["Tl", "2a", 0, 0, 0], ["Tl", "4g", 0, 0.3328, 0], ["Tb", "4h", 0, 0.1666, 0.5], ["Dy", "2d", 0, 0.5, 0.5], ["Te", "4i", 0.2392, 0, 0.7141], ["Te", "8j", 0.2374, 0.3338, 0.7137]]}}, "notes_on_the_results": {"notes": ["Through its 6 Te, each Tl shares edges with 6 Tl, 4 Tb and 2 Dy, and corners with 4 Tb and 2 Dy. Through its 6 Te, Tb shares edges with 6 Tl, 3 Tb and 3 Dy, and corners with 6 Tl. Through its 6 Te, Dy shares edges with 6 Tl and 6 Tb, and corners with 6 Tl.", "The formation energy is relative to hcp Tl, hcp Tb (taken without spin, though weak 5d moments would lower that metal by about 20 meV per atom in r²SCAN with 4f frozen), hcp Dy (taken without spin, though weak 5d moments would lower that metal by about 20 meV per atom in r²SCAN with 4f frozen) and trigonal Te.", "No moments survive from a start with parallel spins.", "The band gap is indirect, from the zone-boundary point k = (0, 0, 0.5) to the zone-boundary point k = (0.5, 0.5, −0.5). The least direct gap lies at a point near k = (0, 0.1, 0.5). Here k is in the reciprocal axes of the conventional cell.", "In VASP's r²SCAN, the gap with spin–orbit coupling is 0.65 eV, against 0.77 eV without it. Its band edges weren't searched for again with spin–orbit coupling, so its gap with that may be too wide."], "on_the_method": {"known_error": "On compounds with a large volume per atom in our tests, it missed measured formation enthalpies by 0.06 eV per atom and volumes by 1.7% on average. Its competing phases and elements may have used any of our builds. Put on one zero, their energies agreed within 0.13 meV per atom in nine of ten, but about one magnetic run in fifty ended in another state."}}, "run_times": {"relaxation_and_ground_state": ["The learned potential PET-OMat, first guess at the structure, which DFT may not use (12 atoms): 10 s on 4 vCPUs (Intel Xeon).", "Our DFT code, r²SCAN+rVV10 single point (12 atoms, 3×3×3 k-mesh, spin-polarised): 50 s on 4 vCPUs (Intel Xeon).", "Our DFT code, r²SCAN+rVV10 relaxation, 2 runs (12 atoms): 9 s (3×3×3 k-mesh, 6 steps) and 13 s (100 k-points, 2 steps) on 16 vCPUs (Intel Xeon).", "Our DFT code, r²SCAN+rVV10 single point with band energies, 3 runs (12 atoms, 4×4×4 k-mesh): from 13 s (bands at 46 k-points) to 27 s (bands at 119 k-points) on 16 vCPUs (Intel Xeon), summing to 58 s."]}}